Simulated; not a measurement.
{"formula": "CePd2In", "space_group": "P6_3/mmc", "property": "a calculation that gave no result", "of": {"calculation": "a metal's optical spectrum", "settings": {"wavelength": 633, "thickness": 10, "windows": true}}, "method": {"name": "a metal's optical spectrum, for the crystal as relaxed in r²SCAN", "program": "dft"}, "notes": ["The remaining notes are on the crystal's structure and ground state.", "r²SCAN leaves the 4f electron of trivalent Ce at the Fermi level, which can make an insulator a metal. A partly filled 4f shell has several states in r²SCAN, and a calculation can end in one that is up to 0.1 eV per atom above the lowest.", "r²SCAN can give a metal moments that are too large, or that the real one lacks, and can choose the wrong order."], "caution": "The crystal's structure or ground state is in some doubt; see the notes after the results.", "structure": {"cell": {"a": 4.641, "c": 9.219}, "sites": [["Ce", "2c", "1/3", "2/3", 0.25], ["Pd", "4f", "1/3", "2/3", 0.5804], ["In", "2a", 0, 0, 0]], "relaxed_in": "r²SCAN", "starting_structure": "a measured one from the Crystallography Open Database"}, "ground_state": {"method": "r²SCAN", "program": "dft", "energy_above_hull_meV_per_atom": 3, "magnetic_order": "antiferromagnetic", "kind_of_order_is_decided_in_this_method": false}, "notes_on_the_results": {"notes": ["It was stopped before it finished.", "The remaining notes are on the crystal's structure and ground state.", "Learned potentials relaxed some other structures of this formula and put them higher, and DFT didn't calculate them, so one may still be lower.", "The magnetic order is undecided, since the lowest states are too close to rank with confidence."]}, "run_times": {"this_calculation": ["r²SCAN single point with independent-particle optics, with its SCF unconverged (16 atoms, 288 k-points, 186 empty bands, spin-polarised): 5.5 min on 16 vCPUs (AMD EPYC).", "r²SCAN single point with independent-particle optics, unfinished (16 atoms, 288 k-points, 186 empty bands, spin-polarised): 5.0 h on 16 vCPUs (AMD EPYC).", "Together these used 81 vCPU-hours."]}}